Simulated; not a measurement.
{"formula": "CdAs2", "space_group": "I4_122", "property": "Pockels effect", "method": {"name": "r²SCAN perturbation theory for χ⁽²⁾, the Raman tensors and the Born charges, and r²SCAN+rVV10 finite displacements for the vibrations at Γ, in a clamped cell at 0 K and at low optical frequency", "program": "The DFT code, with our own scripts for combining those by Veithen, Gonze and Ghosez's formula", "known_error": "In our tests on three crystals whose gaps in r²SCAN are under 1.5 eV, CdSe's r was 0.9 times the measured one, GaAs's 1.4 times, and CuCl's had the wrong sign."}, "notes": ["r is in Voigt's notation, with x, y and z along a, b and c. Symmetry gives the entries that aren't listed, and all change sign in the inverted crystal.", "Each largest value is over all polarisations of the light and directions of the field. The field's sense, which isn't given, is the one that makes r positive, and its parts' signs follow that.", "A field E changes the refractive index n by −n³rE/2."], "caution": "Some of these results are doubtful; see the notes after them.", "values": {"largest_r_pm_per_V": 0.41, "largest_n3r_pm_per_V": 18.9, "largest_n3r_over_the_permittivity_along_the_field_pm_per_V": 1.09, "of_the_largest_r": {"light_polarised": "at θ = 45° from z, at any φ", "field": "at θ = 90° from z and at the light's φ plus 90°", "electrons_part_pm_per_V": 0.0, "ions_part_pm_per_V": 0.41, "clamped_permittivity_along_the_field": 17.3, "vibrations_that_give_most": [{"frequency_cm-1": 119, "part_pm_per_V": 0.41, "kinetic_energy": "79% on Cd and 21% on As"}, {"frequency_cm-1": 246, "part_pm_per_V": -0.14, "kinetic_energy": "98% on As"}, {"frequency_cm-1": 198, "part_pm_per_V": 0.07, "kinetic_energy": "89% on As and 11% on Cd"}]}, "r_pm_per_V": {"r41": -0.41}, "electrons_parts_pm_per_V": {"r41": 0.0}, "ions_parts_pm_per_V": {"r41": -0.41}, "refractive_indices_for_light_polarised": {"across c": 3.416, "along c": 3.744}}, "structure": {"cell": {"a": 7.98, "c": 4.693}, "sites": [["Cd", "4a", 0, 0, 0], ["As", "8f", 0.4397, 0.25, 0.125]], "relaxed_in": "r²SCAN+rVV10", "starting_structure": "a calculated one from the Materials Project"}, "ground_state": {"method": "r²SCAN+rVV10", "program": "dft", "energy_above_hull_meV_per_atom": 0, "magnetic_order": "none"}, "notes_on_the_results": {"notes": ["The electrons' response keeps r²SCAN's own gap, which is about 0.7 eV on its k-mesh, though a mesh can miss the band edges. The cell is clamped, as above its acoustic resonances, so the part that a piezoelectric strain adds is left out.", "The product n³r is largest for about the same light and field as r.", "The ratio of n³r to the clamped permittivity along the field is largest for about the same light and field as r.", "The k-points, the basis and the real-space grids leave an error of up to about 28% of the largest entry of χ⁽²⁾ or of the Raman tensors. That is the program's own bound, whose part from the k-points was 2 to 25 times the true error in our tests.", "The remaining notes are on the crystal's structure and ground state.", "At its size, the gap in r²SCAN+rVV10 is typically 20 to 40% too narrow, by our tests, and can be under half the real one."]}, "run_times": {"this_property": ["r²SCAN DFPT Raman tensors and χ⁽²⁾ with their ground state, 2 runs (6 atoms, 1,440-point k-mesh for the field's response in a reduced basis): 99 min (7×7×7 k-mesh) and 1.8 h (5×5×5 k-mesh) on 16 vCPUs (AMD EPYC).", "r²SCAN+rVV10 finite-difference Γ-point phonons with their ground state (6 atoms, 160 k-points): 72 s on 16 vCPUs (AMD EPYC).", "r²SCAN DFPT permittivity and Born charges with their ground state (6 atoms, 160 k-points, 1,440-point k-mesh for the field's response in a reduced basis): 8.9 min on 4 vCPUs (AMD EPYC).", "Together these used 56 vCPU-hours."]}}